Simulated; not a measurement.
{"formula": "Sr3Mn2Cu2Sb4", "space_group": "P-3m1", "property": "electric field gradients and quadrupole couplings", "method": {"name": "r²SCAN+rVV10", "program": "dft", "known_error": "In our tests on 74 crystals, none a known magnet or with a U, 83 quadrupole couplings lay typically 10% from the measured ones, but small ones can be far off, and in four salts with nearly degenerate d orbitals Fe's Mössbauer splittings were mostly 1.6 to 3 times too large."}, "notes": ["The gradients are for atoms at rest. Vzz is the tensor's principal value of largest size. A coupling is the size of eQVzz/h, for the isotope's tabulated quadrupole moment Q (Stone, IAEA, INDC(NDS)-0833, 2021). A site's number counts its element's sites in the structure's order.", "Spin–orbit coupling is left out, which can move the gradients at and beside Sb. In our tests it moved some heavy elements' by next to nothing, and Bi's in Bi₂Se₃ by over half.", "The gradients are those of the magnetic state, whose order, uneven filling of the orbitals or slight distortion can give a site a gradient or an asymmetry that the structure's symmetry forbids. Where it makes a site's atoms differ, the largest is given. An NQR line leaves out the hyperfine field of that order, which would split it.", "The remaining notes are on the crystal's structure and ground state.", "r²SCAN+rVV10 can choose the wrong magnetic order, or give one to a crystal that really has none."], "caution": "The crystal's structure or ground state is in some doubt; see the notes after the results.", "structure": {"cell": {"a": 4.517, "c": 16.543}, "sites": [["Sr", "1a", 0, 0, 0], ["Sr", "2c", 0, 0, 0.2651], ["Mn", "2d", "1/3", "2/3", 0.4464], ["Cu", "2d", "1/3", "2/3", 0.8662], ["Sb", "2d", "1/3", "2/3", 0.1325], ["Sb", "2d", "1/3", "2/3", 0.61]], "relaxed_in": "r²SCAN+rVV10", "starting_structure": "a calculated one from the Alexandria database"}, "values": {"sites": {"Sr1": {"Vzz_1e21_V_per_m2": -0.8, "asymmetry": 0.0, "isotope": "87Sr", "quadrupole_coupling_size_MHz": 5.87, "highest_NQR_line_MHz": 0.979}, "Sr2": {"Vzz_1e21_V_per_m2": -0.9, "asymmetry": 0.0, "isotope": "87Sr", "quadrupole_coupling_size_MHz": 6.63, "highest_NQR_line_MHz": 1.1}, "Mn": {"Vzz_1e21_V_per_m2": -0.92, "asymmetry": 0.0, "isotope": "55Mn", "quadrupole_coupling_size_MHz": 7.34, "highest_NQR_line_MHz": 2.2}, "Cu": {"Vzz_1e21_V_per_m2": 7.96, "asymmetry": 0.0, "Vzz_axis": "along c", "isotope": "63Cu", "quadrupole_coupling_size_MHz": 42.3, "highest_NQR_line_MHz": 21.2}, "Sb1": {"Vzz_1e21_V_per_m2": -7.74, "asymmetry": 0.0, "isotope": "121Sb", "quadrupole_coupling_size_MHz": 102, "highest_NQR_line_MHz": 30.5}, "Sb2": {"Vzz_1e21_V_per_m2": -0.194, "asymmetry": 0.0, "isotope": "121Sb", "quadrupole_coupling_size_MHz": 2.55, "highest_NQR_line_MHz": 0.764}}}, "ground_state": {"method": "r²SCAN+rVV10", "program": "dft", "energy_above_hull_meV_per_atom": 1, "magnetic_order": "antiferromagnetic"}, "notes_on_the_results": {"notes": ["By Löwdin's projections, Cu's d orbitals hold 9.80 electrons, and dxy + dx²−y² − (dxz + dyz)/2 − dz² is −0.03, with z along the axis of Vzz. These counts move charge from anions to cations, so they compare only between sites with like neighbours, and to about 0.03 electron. A positive imbalance makes Vzz more positive, but uneven p orbitals, which aren't counted, often outweigh it.", "The remaining notes are on the crystal's structure and ground state.", "Calculated moments can open a gap as narrow as this crystal's in one that is really a metal, as r²SCAN's do in TaSe₂, though a real gap may also be wider."]}, "run_times": {"this_property": ["r²SCAN+rVV10 single point with electric field gradients, 2 runs (22 atoms, spin-polarised): 27 s (225 k-points) and 37 s (392 k-points) on 16 vCPUs (AMD EPYC).", "r²SCAN+rVV10 single point (22 atoms, 225 k-points, spin-polarised): 1.8 min on 16 vCPUs (Intel Xeon).", "Together these used 45 vCPU-minutes."]}}